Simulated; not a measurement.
{"formula": "YAlO3", "space_group": "Pnma", "property": "relaxed structure and ground state", "method": {"name": "RPBE", "program": "dft", "in_general": "The crystal is relaxed with density functional theory in a plane-wave PAW code, using RPBE, a GGA functional, with spin. DFT starts from a learned potential's guess (PET-MAD or PET-OMat) where that lies near the starting structure, and from the starting structure too where the guess goes far. A few collinear magnetic orders are tried wherever a moment survives, and the relaxation keeps the starting symmetry unless such an order lowers it. All this is at 0 K, for perfectly ordered crystals, without zero-point energy, spin–orbit coupling, a Hubbard U or long-range dispersion forces."}, "structure": {"cell": {"a": 5.431, "b": 7.505, "c": 5.252}, "sites": [["Y", "4c", 0.0562, 0.25, 0.4862], ["Al", "4a", 0, 0, 0], ["O", "4c", 0.4744, 0.25, 0.5896], ["O", "8d", 0.2045, 0.5472, 0.7046]], "relaxed_in": "RPBE", "starting_structure": "a calculated one from the Materials Project", "before_relaxation": {"space_group": "Pnma", "cell": {"a": 5.317, "b": 7.372, "c": 5.176}, "sites": [["Y", "4c", 0.0523, 0.25, 0.4881], ["Al", "4a", 0, 0, 0], ["O", "4c", 0.4787, 0.25, 0.5832], ["O", "8d", 0.2066, 0.5439, 0.7063]]}}, "values": {"volume_Å3_per_atom": 10.7, "density_g_per_cm3": 5.09, "formation_energy_eV_per_atom": -3.095, "band_gap_eV": 5.66, "least_direct_gap_eV": 5.69, "magnetic_order": "none"}, "notes_on_the_results": {"notes": ["Relaxed YAlO₃: space group Pnma, 20 atoms in the primitive cell, 10.70 Å³ per atom, 5.09 g/cm³", "Neighbours: Y has 8 O at 2.27 to 2.63 Å [1 more O at 3.06 Å]. Al has 6 O (4 at 1.94 and 2 at 1.96 Å) [AlO₆ octahedron]. O1 has 2 Al at 1.94 Å (151° apart) and 2 Y at 2.27 and 2.34 Å. O2 has 2 Al at 1.94 and 1.96 Å (151° apart) and 3 Y (1 at 2.31, 1 at 2.49 and 1 at 2.63 Å). The shortest Y–Al distance is 3.06 Å, Y–Y 3.68 Å and Al–Al 3.75 Å.", "Formation energy: −3.095 eV per atom, from hcp Y (space group P6_3/mmc), fcc Al (space group Fm-3m) and O₂ molecules.", "Magnetism: no moments survive from a start with parallel spins.", "Band gap (RPBE): 5.66 eV, indirect, from Γ to a point near k = (0, 0, 0.2). At their nearest, the two edges' k-points lie 0.24 Å⁻¹ apart. The least direct gap is 5.69 eV, at Γ. Here k is in the reciprocal axes of the conventional cell."]}, "run_times": {"this_calculation": ["RPBE single point, 2 runs (20 atoms): 6 s (54 k-points, spin-polarised) and 7 s (200 k-points) on 4 vCPUs (AMD EPYC).", "RPBE relaxation (20 atoms, 54 k-points, 6 steps): 12 s on 4 vCPUs (Intel Xeon).", "RPBE single point with band energies, 2 runs (20 atoms, 54 k-points): 4 s (bands at 18 k-points) and 9 s (bands at 73 k-points) on 4 vCPUs (AMD EPYC).", "Together these used 2.5 vCPU-minutes."]}}